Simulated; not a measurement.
{"formula": "Sc2Ni3Ga", "space_group": "P6_3/mmc", "property": "relaxed structure and formation energy", "method": {"name": "r²SCAN", "program": "dft", "known_error": "On alloys and other crystals with few anions or none in our tests, it missed measured formation enthalpies by 0.05 eV per atom and volumes by 1.5% on average. Its competing phases and elements may have used any of our builds. Put on one zero, their energies agreed within 0.13 meV per atom in nine of ten, but about one magnetic run in fifty ended in another state."}, "notes": ["A learned potential took the relaxation's first steps, and DFT finished it. No distortion of lower symmetry was looked for, except any that an order of spins or orbitals brings, so the crystal may be unstable against one.", "The hull is built from a list of measured and predicted phases of these elements, in the same method. Most of those were relaxed by a learned potential and then loosely by DFT, which in a few left the potential's cell as it was.", "In our tests the cohesive energies of 22 transition metals missed by 0.4 eV per atom on average, and a compound carries its elements' errors in proportion.", "The states at the Fermi level are averaged over about 0.1 eV.", "The formation energy is relative to hcp Sc (ferromagnetic in r²SCAN, unlike the real metal; the moments lower that metal by about 40 meV per Sc atom), ferromagnetic fcc Ni and α-Ga.", "Our list of phases has no other structure of this formula, so none was compared."], "values": {"formation_energy_eV_per_atom": -0.602, "energy_above_hull_meV_per_atom": 0, "cohesive_energy_eV_per_atom": 4.74, "band_gap_eV": 0.0, "states_at_fermi_level_per_eV_per_atom": 0.63, "unenhanced_sommerfeld_coefficient_mJ_per_K2_per_mol_of_atoms": 1.49, "density_g_per_cm3": 6.57, "volume_Å3_per_atom": 14.14, "magnetic_order": "none", "dimensions_of_bonding": 3, "is_polar": false, "nearest_neighbours_Å": {"Ni–Ni": 2.44, "Ni–Ga": 2.45, "Sc–Ni": 2.81}, "neighbours": {"Sc": "9 Ni (3 at 2.81 and 6 at 2.91 Å), 3 Ga at 2.93 Å and 4 Sc (1 at 2.95 and 3 at 3.04 Å)", "Ni": "4 Ni (2 at 2.44 and 2 at 2.56 Å), 2 Ga at 2.45 Å and 6 Sc (2 at 2.81 and 4 at 2.91 Å) [icosahedron]", "Ga": "6 Ni at 2.45 Å and 6 Sc at 2.93 Å [icosahedron]"}, "shortest_distances_of_other_pairs_Å": {"Ga–Ga": 3.91}, "lowest_mixture_of_other_formulas": [{"formula": "ScNi2", "space_group": "Fd-3m", "share_of_atoms": 0.5, "formation_energy_eV_per_atom": -0.488, "structure_is_from": "the Materials Project"}, {"formula": "ScNiGa", "space_group": "Pnma", "share_of_atoms": 0.5, "formation_energy_eV_per_atom": -0.68, "structure_is_by_analogy": true}], "energy_above_that_mixture_meV_per_atom": -19}, "structure": {"cell": {"a": 5.005, "c": 7.82}, "sites": [["Sc", "4f", "1/3", "2/3", 0.0611], ["Ni", "6h", 0.8293, 0.6586, 0.25], ["Ga", "2a", 0, 0, 0]], "relaxed_in": "r²SCAN", "before_relaxation": {"source": "a calculated one from the Open Quantum Materials Database", "space_group": "P6_3/mmc", "cell": {"a": 5.045, "c": 7.879}, "sites": [["Sc", "4f", "1/3", "2/3", 0.0601], ["Ni", "6h", 0.829, 0.658, 0.25], ["Ga", "2a", 0, 0, 0]]}}, "notes_on_the_results": {"notes": ["The relaxed crystal is itself among the listed phases, one from OQMD.", "No lower state came from starting with parallel or opposed spins."]}, "run_times": {"relaxation_and_ground_state": ["The learned potential PET-OMat, first guess at the structure, which DFT may not use (12 atoms): 8 s on 4 vCPUs (AMD EPYC).", "r²SCAN single point, 10 runs (12 atoms): from 9 s (240 k-points, light settings) to 42 s (245 k-points, spin-polarised, light settings) on 4 vCPUs (AMD EPYC), summing to 3.0 min.", "r²SCAN single point, 2 runs (24 atoms, 120 k-points, spin-polarised, light settings): 27 to 31 s each on 16 vCPUs (AMD EPYC).", "r²SCAN relaxation (12 atoms, 320 k-points, 8 steps): 13 s on 16 vCPUs (AMD EPYC).", "r²SCAN single point with band energies (12 atoms, 320 k-points, bands at 129 k-points): 9 s on 16 vCPUs (AMD EPYC).", "Together these used 34 vCPU-minutes."]}}